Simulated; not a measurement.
{"molecule": "MoCpMe(CO)", "what": "The cross section and rate for the ionisation of carbonyl(cyclopentadienyl)(methyl)molybdenum by electrons, with its polarisability, in the gas", "formula": "C7H8MoO", "ligands": {"Cp": "cyclopentadienyl", "Me": "methyl", "CO": "carbonyl"}, "about": "Each species is calculated as one molecule in vacuum, in its lowest form found. Molecules are chosen to fill series, and some have never been made.", "series": ["The ions of MCpMe(CO), in the gas", "The ions of MoCp(CO)X, in the gas", "The ions of MoCpMe(CO)ₙ, in the gas"], "method": {"structure": "The lowest form found of the neutral, a triplet, from starts that the learned potential OrbMol-v2 proposed. It was relaxed in ωB97X-D3(BJ), in PySCF.", "cross_section": "The binary-encounter-Bethe (BEB) model of Kim and Rudd (Phys. Rev. A 50, 3954), a formula with no fitted constant, on the binding and kinetic energies of Hartree–Fock orbitals from PySCF 2.15.1. Those are in def2-TZVP. The level with the largest share (93%) of the orbital that ωB97X-D3(BJ)'s ion lacks is moved to ωB97M-V's vertical ionisation energy, as is any that lies above that, and the others keep Hartree–Fock's energies, which are often too deep. The rates depend strongly on those levels, so they're rougher than the peak. It's the total over all the ions that a collision gives, but leaves out excitation followed by autoionisation. Orbitals of like energies are listed together. Atoms beyond Ne have that basis uncontracted, and SBKJC core potentials, after Huo and Kim (Chem. Phys. Lett. 319, 576). Ionisation from those cores is left out.", "on_G₀W₀'s_levels": "The same sum, on ωB97X-D3(BJ)'s orbitals in that basis, with their binding energies from PySCF's G₀W₀ (density-fitted, by analytic continuation), and with no level moved. Each estimates a band of the photoelectron spectrum, without spin–orbit coupling, though beyond about 20 eV a real band often breaks up into satellites. Levels that DFT puts deeper than 40 eV only keep DFT's energies, and are marked so. A level's make-up is Löwdin's, in the free atoms' orbitals. Each spin has levels of its own, which only roughly stand for the ion's multiplets.", "dipole_and_polarisability": "ωB97M-V without its VV10 term, in PySCF, with all electrons in x2c-TZVPPall and diffuse functions. The polarisability is the electronic part alone, from the dipole in small static fields."}, "checks_against_measurements": ["On 1 measured peak cross section of a transition metal's compound, BEB on Hartree–Fock's levels is off by 0.30 Å² (2.0%), but that is too few to judge. BEB on G₀W₀'s levels is off by 9.7%.", "The rates, and the cross sections away from the peak, aren't checked.", "On 23 measured first photoelectron bands of transition metals' compounds (mostly closed shells), G₀W₀ is off by a mean of 0.25 eV (2.6%) and at most 0.7 eV, which passes the limit of 5% that was set beforehand. Their deeper levels aren't checked.", "On 16 measured polarisabilities (of hydrides, halides, three metallocenes and OsO4), ωB97M-V is off by a mean of 0.31 Å³ (3.6%), which passes the limit of 6% that was set beforehand, as do its trends. It had no case like this one, so this counts as unchecked."], "doubts": ["Some of these results are doubtful; see the notes after them."], "vertical_ionisation_energy_eV": {"ωB97M-V": 7.0, "PBE0-D3(BJ)": 6.97, "r²SCAN-D4": 6.99, "B2GP-PLYP-D3(BJ)": 7.08, "CCSD(T)": 7.06}, "Hartree–Fock_orbitals_[binding_eV,kinetic_eV,electrons]": [[7.2, 40.6, 1, "moved to the ionisation energy"], [8.6, 41.7, 1], [9.0, 38.5, 1], [9.4, 31.4, 1], [9.8, 46.9, 1], [10.3, 33.1, 2], [10.6, 46.8, 1], [10.8, 33.3, 1], [11.4, 37.4, 1], [13.8, 24.9, 3], [14.1, 25.7, 1], [14.8, 31.3, 1], [15.0, 35.8, 5], [15.8, 35.5, 4], [15.9, 47.3, 2], [16.6, 51.7, 1], [16.9, 45.7, 2], [17.2, 53.7, 1], [20.0, 26.5, 2], [20.8, 37.1, 3], [20.9, 50.4, 2], [21.2, 64.6, 1], [23.9, 32.8, 2], [26.9, 41.4, 4], [32.6, 38.9, 2], [39.8, 76.9, 2], [48.0, 50.3, 2], [48.8, 49.3, 1], [52.2, 49.5, 3], [80.0, 33.0, 1], [83.0, 32.6, 1], [306.4, 435.9, 14], [561.0, 794.4, 2]], "BEB_cross_section_Å²": {"8 eV": 0.131, "10 eV": 0.634, "12 eV": 1.79, "15 eV": 3.75, "20 eV": 7.97, "30 eV": 14.4, "50 eV": 19.8, "70 eV": 21.1, "100 eV": 20.7, "200 eV": 16.6, "500 eV": 9.84, "1000 eV": 5.99}, "its_peak": {"eV": 76, "Å²": 21.1}, "BEB_rate_coefficient_for_Maxwellian_electrons_m³_per_s": {"kT = 2 eV": {"value": 9.6e-16, "with_the_methods'_highest_and_lowest_ionisation_energies": [9.4e-16, 9.7e-16]}, "kT = 3 eV": {"value": 5.9e-15, "with_the_methods'_highest_and_lowest_ionisation_energies": [5.8e-15, 5.9e-15]}, "kT = 5 eV": {"value": 3.2e-14, "with_the_methods'_highest_and_lowest_ionisation_energies": [3.2e-14, 3.2e-14]}, "kT = 10 eV": {"value": 1.5e-13, "with_the_methods'_highest_and_lowest_ionisation_energies": [1.5e-13, 1.5e-13]}}, "on_G₀W₀'s_levels": {"G₀W₀_levels_[binding_eV,kinetic_eV,electrons,make-up]": [[6.9, 45.5, 1, "66% Mo 4d, 21% C 2p"], [7.2, 46.0, 1, "59% Mo 4d, 21% C 2p"], [7.5, 45.0, 1, "62% Mo 4d, 26% C 2p"], [7.7, 46.5, 1, "74% Mo 4d"], [8.8, 33.5, 1, "82% C 2p"], [9.1, 37.4, 1, "67% C 2p, 25% Mo 4d"], [9.9, 34.2, 2, "78% C 2p"], [10.2, 35.4, 1, "68% C 2p, 25% Mo 4d"], [10.5, 36.8, 1, "62% C 2p, 30% Mo 4d"], [13.1, 25.7, 4, "57% C 2p, 37% H 1s"], [13.5, 37.6, 5, "72% C 2p"], [13.7, 37.1, 1, "77% C 2p"], [14.3, 34.2, 4, "70% C 2p, 24% H 1s"], [14.6, 51.0, 3, "59% O 2p, 32% C 2p"], [14.7, 45.1, 1, "43% C 2p, 34% O 2p"], [14.9, 48.4, 2, "44% O 2p, 36% C 2p"], [18.0, 39.9, 1, "38% C 2p, 20% H 1s"], [18.0, 46.3, 2, "31% C 2p, 23% O 2p"], [18.1, 51.0, 1, "28% O 2p, 25% C 2p"], [18.5, 37.5, 4, "47% C 2p, 25% C 2s"], [20.8, 33.6, 2, "52% C 2s, 41% H 1s"], [23.0, 42.2, 4, "55% C 2s, 29% C 2p"], [27.4, 39.5, 2, "62% C 2s, 24% C 2p"], [33.5, 78.1, 2, "58% O 2s"], [44.1, 49.9, 3, "97% Mo 4p", "DFT's"], [45.5, 49.7, 3, "97% Mo 4p", "DFT's"], [71.9, 33.1, 2, "95% Mo 4s", "DFT's"], [280.3, 435.5, 14, "99% C 1s", "DFT's"], [524.4, 793.7, 2, "100% O 1s", "DFT's"]], "BEB_cross_section_Å²": {"8 eV": 0.299, "10 eV": 1.36, "12 eV": 2.93, "15 eV": 5.64, "20 eV": 10.9, "30 eV": 18.3, "50 eV": 24.0, "70 eV": 25.1, "100 eV": 24.3, "200 eV": 19.2, "500 eV": 11.3, "1000 eV": 6.84}, "its_peak": {"eV": 72, "Å²": 25.1}, "BEB_rate_coefficient_for_Maxwellian_electrons_m³_per_s": {"kT = 2 eV": 1.7e-15, "kT = 3 eV": 9.2e-15, "kT = 5 eV": 4.5e-14, "kT = 10 eV": 2e-13}, "agreement": "Its first level, at 6.90 eV, is 1% below ωB97M-V's vertical ionisation energy. Its peak is 19% above that on Hartree–Fock's levels, and its rate at kT = 3 eV is 56% above theirs."}, "in_ωB97M-V": {"dipole_moment_D": 2.72, "mean_polarisability_Å³": 18.4}, "atoms_in_ωB97X-D3(BJ)_Å": "Mo 0.000 0.000 0.000; C -0.900 -1.818 1.136; C -0.157 -1.061 2.094; C -0.749 0.217 2.227; C -1.835 0.298 1.298; C -1.929 -0.973 0.633; H -0.701 -2.847 0.838; H 0.721 -1.413 2.637; H -0.415 1.010 2.896; H -2.521 1.136 1.179; H -2.672 -1.243 -0.118; C 0.592 -0.607 -1.961; H 0.352 0.109 -2.766; H 0.255 -1.610 -2.279; H 1.704 -0.637 -1.900; C 0.357 1.948 0.066; O 0.434 3.084 0.255", "notes_on_the_results": {"doubts": ["The methods disagree on the spin of MoCpMe(CO): the singlet is lower in B2GP-PLYP-D3(BJ), by up to 0.05 eV. The relaxed MoCpMe(CO) is taken as the triplet in every method."]}, "run_times": ["ωB97X-D3(BJ) relaxations of a neutral species, with its vibrations, and its single points in four functionals and with spin–orbit coupling, and its ions at that structure, its Hartree–Fock orbitals and its dipole in small fields, in PySCF (17 atoms): 3,905 s on 8 vCPUs (Intel Xeon).", "ωB97X-D3(BJ) single points of a neutral and its cation, with the neutral's Hartree–Fock orbitals and G0W0 levels, in PySCF (17 atoms): 263 s on 8 vCPUs (AMD EPYC)."]}